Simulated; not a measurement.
{"formula": "Zr5AlPb3", "space_group": "P6_3/mcm", "property": "surface energy and work function", "of": {"face": "(1 0 -1 1)", "terminations": ["half a plane of Pb, with Zr at 0.14 Å beneath it as cut", "half a plane of Pb, with Zr2Al at 0.64 Å beneath it as cut"]}, "method": {"name": "r²SCAN on a slab", "program": "dft", "known_error": "In our r²SCAN tests, work functions were 0.2 eV too low on average and up to 0.7 (37 faces of 16 crystals), and five elements' mean surface energies within 21% of measurement; compounds' are untested."}, "notes": ["The surface stress is rough: in our test on one face of a metal, it went from 0.8 to 1.9 N/m with the mesh and the thickness.", "The cut leaves half of one plane on each side, and a face that ends in a whole plane can have very different values.", "The cut breaks 20.5 Zr–Pb (3.02 to 3.16 Å), 18.7 Zr–Zr (2.97 to 3.79 Å), 3.5 Pb–Pb (3.59 Å), 3.5 Zr–Al (2.78 Å) and 1.2 Al–Al (2.97 Å) bonds per nm², for the two new faces together.", "The slab's two sides differ, so its energy and stress are their means, and any pair of numbers is in the order of the terminations.", "The slab is bare and stoichiometric. A learned potential (PET-OMat) chose its cut and starting positions, from which r²SCAN relaxed it, with its middle held. A reconstruction may have been missed, and no other thickness was tried.", "The values leave out spin–orbit coupling."], "values": {"mean_surface_energy_J_per_m2": 1.61, "work_function_eV": [3.78, 3.8], "mean_tensile_surface_stress_averaged_over_directions_N_per_m": 1.3, "outer_atoms_move_out_from_slab_middle_A": [{"Pb": -0.12}, {"Pb": -0.2}]}, "structure": {"cell": {"a": 8.824, "c": 5.945}, "sites": [["Zr", "4d", "1/3", "2/3", 0], ["Zr", "6g", 0.2664, 0, 0.25], ["Al", "2b", 0, 0, 0], ["Pb", "6g", 0.6137, 0, 0.25]], "relaxed_in": "r²SCAN", "starting_structure": "a calculated one from the Materials Project", "slab": {"atoms": 108, "thickness_A": 14.1, "surface_cell": {"a": 10.64, "b": 16.4, "gamma": 78.3}}}, "ground_state": {"method": "r²SCAN", "program": "dft", "energy_above_hull_meV_per_atom": 0, "magnetic_order": "none"}, "notes_on_the_results": {"notes": ["Another cut of this face gives 1.6 J/m², as the mean of its two sides.", "Another cut of this face gives 1.6 J/m²."]}, "run_times": {"this_property": ["The learned potential PET-OMat, first guess at the structure, which DFT may not use (18 atoms): 10 s on 4 vCPUs (Intel Xeon).", "The learned potential PET-OMat, screening and relaxations of candidate slabs, 4 runs: from 54 s (at most 112 atoms, 1 face) to 2.3 min (at most 112 atoms, 11 faces) on 16 vCPUs (Intel Xeon), summing to 5.5 min.", "r²SCAN relaxation in a fixed cell (36 atoms, 35 k-points, cell with vacuum, 5 steps): 1.8 min on 4 vCPUs (AMD EPYC 9R45).", "r²SCAN relaxation in a fixed cell, 6 runs (cell with vacuum): from 33 s (36 atoms, 25 k-points, 6 steps) to 14 min (108 atoms, 12 k-points, 8 steps) on 16 vCPUs, summing to 34 min.", "r²SCAN single point, 2 runs: 3.4 min (18 atoms, 630 k-points) and 3.6 min (36 atoms, 70 k-points, cell with vacuum) on 4 vCPUs (Intel Xeon 6975P-C).", "r²SCAN single point, 10 runs: from 12 s (18 atoms, 539 k-points) to 5.3 min (108 atoms, 24 k-points, cell with vacuum) on 16 vCPUs (AMD EPYC), summing to 19 min.", "Together these used 16 vCPU-hours.", "These runs were for 7 cuts of its faces together."]}}